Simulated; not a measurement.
{"property": "XPS core-level shifts at a defect", "host": "wurtzite ZnO", "formula": "ZnO", "space_group": "P6_3mc", "defect": "Mg on a site of Zn next to an interstitial H", "symbol": "Mg_Zn–H_i(+1)", "charge": 1, "series": ["Core-level shifts of Mg in wurtzite ZnO", "Core-level shifts of the host's atoms around a guest on a site of Zn next to an interstitial H in wurtzite ZnO"], "method": "Every value is calculated by DFT, and not measured, in the plane-wave PAW program VASP 6.6.1. The cell has 140 sites, on a lattice from r²SCAN in our DFT code, with one mean-value k-point, a cutoff of 410 eV, a finer grid for the density than usual and the PAW files H, Mg_GW, O and Zn. The start is the lowest state of this charge in an earlier search of many sites, shapes and spins, in r²SCAN and HSE06. Its relaxation is in the meta-GGA r²SCAN, as a closed shell. That state's bonds, charges and core levels are used to choose at most three atoms, within 5.5 Å of the defect. On that structure, r²SCAN, the screened hybrid HSE06 and the GGA PBEsol give each one's binding energy as the difference of two total energies (ΔSCF), without and with a whole core hole. Its electron leaves the cell, the valence electrons relax, and the atoms and the other core electrons are held. The hole has no spin, and there is no spin–orbit coupling. Such an energy holds a constant of the PAW file, so only its shift is given, from a reference in the same supercell. Our own code aligns each cell with the perfect one by its far atoms' core levels, and takes out the potential of a charged defect's images, as Kumagai and Oba's point charges (Phys. Rev. B 89, 195205) in the crystal's calculated static permittivity. Bader charges are from critic2, with the smooth valence density summed in the whole density's basins, so they can differ from all-electron ones. The warm-ups start from neutral atoms' density, which in a charged cell draws a harmless warning from VASP's mixer (BRMIX).", "definitions": "A positive shift is to a higher binding energy. It's that between two peaks of one sample, with one Fermi level, in the limit of few defects. A defect that moves the Fermi level also moves all the peaks together, which isn't counted. A charged defect's own potential is counted, with no screening by free carriers or by a nearby defect of the other sign. The initial-state part is from the Kohn–Sham core level in the ground state, and the screening part is the rest, which is negative where the electrons screen the hole better than at the reference. The final state is the one that an SCF with a closed shell reached, and there are no satellites, widths or intensities. Few atoms lie beside a dilute defect, so a shift doesn't show that its peak could be seen. A small v is a vacancy.", "lab_check": "This method missed its lab check, whose mark was a mean miss of 25%. On 36 shifts of a host's atom with one or two known bonds changed, r²SCAN's mean miss was 0.63 eV, or 56% of the measured shifts' mean size (59% in HSE06 and 52% in PBEsol). Of the 34 that were measured at 0.3 eV or more, it gave 33 the right sign and 1 almost no shift, but it gave the smaller shift of Si–H in silicon the wrong sign. All are lines of O, C, Si, Ge or As, so no metal's line was checked, and none was measured at a lone defect in a bulk crystal. They are of the same bond at a surface, at an interface or in a film, where its strain, screening and charge differ. Our shift was too large in 13 of the 14 where our defect was charged (mostly O–H), and too small in 15 of the 22 where it was neutral. On 6 shifts between two forms of a guest, mostly in heavily doped or implanted samples, r²SCAN's mean miss was 2.55 eV (89%), with every sign right. Most of that miss is from two shifts in SiO₂ between forms of opposite charge, which it made about 2.5 times too large.", "known_error": "In our tests in r²SCAN, a cell about twice as large moved 35 shifts at 16 charged defects by a mean 0.02 eV (1.5% of their mean size) and at most 0.08, and 12 shifts at 6 neutral ones by a mean 0.04 eV (6%) and at most 0.15, at a deep defect in silicon. A cutoff of 600 eV with harder PAW files for the light elements moved 20 shifts by a mean 0.01 eV (0.7%). Like atoms' core levels in the perfect cells differ by up to 0.04 eV, and mostly by under 0.01, so a shift of under 0.1 eV means little. Searching 61 defects again, with three times the random moves, found a lower state at 7 of their 183 stable charges (4%).", "notes": ["H has no core level.", "In our test on one pair of gas molecules, the frozen core of this PAW file for Mg made the Mg 2p shift 13% larger than all-electron ΔSCF's in PySCF."], "lines": [{"line": "Mg 2p", "atom": "Mg1", "which": "the defect's own Mg", "neighbours_in_r²SCAN": "4 O at 1.94 to 2.00 Å", "Bader_charge_in_r²SCAN_e": 1.66, "against": "the line of Mg_Zn(0) in the same crystal", "shift_eV": {"r²SCAN": 0.68, "HSE06": 0.71, "PBEsol": 0.65}, "agreement_between_methods": "The three methods agree on the sign. They span 0.06 eV, or 9% of their mean size.", "parts_in_r²SCAN_eV": {"initial_state": 0.63, "screening": 0.05}, "alignment_and_images_included_in_r²SCAN_eV": 0.36, "reference_sites_in_r²SCAN": [{"neighbours": "4 O at 1.95 to 1.96 Å", "Bader_charge_e": 1.66}]}, {"line": "O 1s", "atom": "O3", "which": "an O that is bonded to H, and is on or near a site of its own, 1.0 Å from the nearest part of the defect", "neighbours_in_r²SCAN": "1 H at 0.97 Å, 1 Mg at 2.00 Å and 2 Zn at 2.06 to 2.07 Å", "Bader_charge_in_r²SCAN_e": -1.33, "against": "the line of O in the perfect crystal", "shift_eV": {"r²SCAN": 2.44, "HSE06": 2.56, "PBEsol": 2.16}, "agreement_between_methods": "The three methods agree on the sign. They span 0.40 eV, or 17% of their mean size.", "parts_in_r²SCAN_eV": {"initial_state": 1.56, "screening": 0.88}, "alignment_and_images_included_in_r²SCAN_eV": 0.38, "reference_sites_in_r²SCAN": [{"neighbours": "4 Zn at 1.97 to 1.98 Å", "Bader_charge_e": -1.27}]}, {"line": "Zn 2p", "atom": "Zn7", "which": "the Zn whose bonds the defect changes most, or one of several such, which is on or near a site of its own, 2.1 Å from the nearest part of the defect", "neighbours_in_r²SCAN": "4 O at 1.90 to 2.26 Å and 3 Zn at 2.73 to 2.74 Å", "Bader_charge_in_r²SCAN_e": 1.22, "against": "the line of Zn in the perfect crystal", "shift_eV": {"r²SCAN": 1.08, "HSE06": 1.11, "PBEsol": 1.03}, "agreement_between_methods": "The three methods agree on the sign. They span 0.08 eV, or 7% of their mean size.", "parts_in_r²SCAN_eV": {"initial_state": 1.33, "screening": -0.25}, "alignment_and_images_included_in_r²SCAN_eV": 0.36, "reference_sites_in_r²SCAN": [{"neighbours": "4 O at 1.97 to 1.98 Å", "Bader_charge_e": 1.27}]}], "structure_in_r²SCAN": {"shape": "One Mg lies on a 4-fold site of Zn, with 4 O at 1.94 to 2.00 Å. One H lies between the sites, with 1 O at 0.97 Å. Those two atoms are 2.58 Å apart. Of the host's other atoms, these have drawn apart: O–Zn from 1.98 to 3.01 Å.", "largest_force_eV_per_Å": 0.03, "triplet_above_the_closed_shell_at_this_structure_and_k_point_eV": 2.06, "nearest_and_most_shifted_atoms": {"columns": "atom, x, y and z (Å from the defect's middle), Bader charge (e), and initial-state shift (eV; Mg 2p, O 1s and Zn 2p) from its own site in the perfect crystal, or for one of the defect's own atoms from its reference", "rows": ["Mg1 -0.004 -1.086 0.695 +1.66 +0.63", "H2 0.004 1.086 -0.694 +0.58 –", "O3 -0.003 0.866 0.249 -1.33 +1.56", "O4 1.599 -1.960 0.044 -1.36 +0.11", "O5 -1.607 -1.960 0.043 -1.36 +0.11", "O6 -0.002 -1.030 2.640 -1.35 +0.09", "Zn7 -0.007 0.786 -2.758 +1.22 +1.33", "Zn8 1.738 1.838 0.793 +1.27 +0.64", "Zn9 -1.741 1.837 0.788 +1.27 +0.64", "O10 1.629 1.770 -2.591 -1.27 +0.58", "O11 -1.640 1.770 -2.593 -1.27 +0.58", "O12 -0.004 -1.113 -2.612 -1.27 +0.55", "O13 1.606 3.628 0.054 -1.27 +0.40", "O14 -1.615 3.629 0.054 -1.27 +0.40", "Zn15 -1.608 -1.974 3.296 +1.27 +0.28", "Zn16 1.604 -1.974 3.298 +1.27 +0.28", "O17 -0.004 0.816 -5.019 -1.30 +0.68", "Zn18 1.715 1.822 -4.627 +1.26 +0.60", "Zn19 -1.725 1.823 -4.627 +1.26 +0.60", "Zn20 -0.004 -1.186 -4.645 +1.26 +0.61"]}, "references": {"Mg_Zn(0)": "One Mg lies on a 4-fold site of Zn, with 4 O at 1.95 to 1.96 Å."}, "primitive_cell_Å": ["3.2354 0.0000 0.0000", "-1.6177 2.8020 0.0000", "0.0000 0.0000 5.2115"], "supercell_matrix": [[2, 4, -1], [1, -3, -1], [-4, -3, -1]], "nearest_image_Å": 12.4}, "run_times": ["r²SCAN relaxation in VASP, with core levels and a triplet's single point, 2 runs (140 to 141 atoms): 430 to 1,036 s each on 16 vCPUs (AMD EPYC).", "r²SCAN relaxation of the perfect cell in VASP, with core levels (140 atoms): 606 s on 16 vCPUs (AMD EPYC).", "r²SCAN single point in VASP, and its Bader charges in critic2, 3 runs (140 to 141 atoms): 344 to 525 s each on 16 vCPUs (AMD EPYC).", "r²SCAN single points without a core hole and with each, in VASP, from a semilocal warm-up, 4 runs (140 to 141 atoms): 648 to 1,981 s each on 16 vCPUs (AMD EPYC).", "HSE06 single point without a core hole, in VASP, from a semilocal warm-up, 3 runs (140 to 141 atoms): 999 to 1,500 s each on 16 vCPUs (AMD EPYC, Intel Xeon).", "HSE06 single point with a core hole, in VASP, from a semilocal warm-up, 6 runs (140 to 141 atoms): 931 to 1,996 s each on 16 vCPUs (AMD EPYC, Intel Xeon).", "PBEsol single points without a core hole and with each, in VASP, from a semilocal warm-up, 4 runs (140 to 141 atoms): 322 to 560 s each on 16 vCPUs (AMD EPYC).", "PBEsol single point without a core hole, in VASP, from a semilocal warm-up (140 atoms): 241 s on 16 vCPUs (AMD EPYC)."]}